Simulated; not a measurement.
{"material": "PdCu₃ on O-terminated diamond(110)", "family": "contacts to diamond", "design": {"semiconductor": "diamond", "face": "(110)", "contact": "PdCu3", "termination": "O"}, "name": "PdCu₃ on O-terminated diamond(110)", "semiconductor": "diamond", "semiconductor_face": "(110)", "contact": "PdCu3", "contact_structure": "relaxed from COD 5910109", "contact_space_group": "Pm-3m", "spin": "none, so any magnetic order is left out", "terminating_element": "O", "segregated_element": null, "method": "Periodic cells of alternating semiconductor and contact, each with two interfaces and its own orientation of the contact, which takes the strain. The learned potential PET-MAD chose each cell's endings and arrangement. Our DFT code then relaxed all but the semiconductor's middle in r²SCAN (PAW, 480 eV). A barrier joins r²SCAN's Fermi level to the bulk's HSE06 band edges through the electrostatic potential in that middle, with spin–orbit coupling in the valence edge. It and the interface energy are means of the cell's two interfaces. The interface energy is against the bulk semiconductor and the strained contact, whose strain energy is the learned potential's, at the chemical potentials given, which are in the middle of any range that is left free, and against the pure element for any added atoms. That with no reservoir has each cell at the potentials that favour it least, of those that the two crystals allow. A relaxation has settled once its forces are under 0.12 eV/Å and the next step promises under 0.03 eV, or once they are under 0.35 eV/Å and two steps have gained under 0.03 eV.", "check_against_measurements": {"summary": "This method failed its comparison with measurements on such contacts. Against published hole barriers of 38 contacts on bare or terminated diamond, it was 0.62 eV off (root mean square), and 0.31 eV too high on average. The difference between two contacts or terminations was 0.66 eV off, which ties with the 0.67 eV of predicting none. Compounds and interface energies are unchecked. That comparison came before terminated faces were made to keep their order, and a rerun of most of those cases was no better. The calculated gap is 5.30 eV, against a measured 5.47 (as quoted by Baumann and Nemanich, Journal of Applied Physics 83, 2072, 1998). So these values are this method's, and aren't known to be a real contact's.", "properties": {}}, "notes": ["with one cell, the barrier is that of the arrangement found, and another search could give a different one", "every interface is clean and at 0 K; the search lets the outer 3 to 4 Å of each crystal mix, which for a reactive metal can take up most or all of the contact, as that may be only 11 Å thick", "the search is short and can miss the lowest arrangement, and the barriers have no image lowering or band bending", "the k-mesh is shifted to leave out the zone's centre, so states at a band's very edge aren't sampled; a negative barrier means that the Fermi level lies in the band, and its size is rough", "VASP supplied the band edges' small steps from the k-mesh to the true extrema, and the spin–orbit shift", "each face has one terminating atom for each of its outer atoms, and the search favoured arrangements that keep that layer on it under the contact"], "electron_barrier_eV": 3.18, "hole_barrier_eV": 2.12, "hse06_band_gap_eV": 5.3, "interface_energy_J_per_m2": 2.02, "interface_energy_with_no_reservoir_J_per_m2": 2.1, "values_are": "means over the cells", "cells_without_a_result": 0, "barrier_standard_error_eV": 0.52, "barrier_standard_error_is": "from the 0.52 eV by which such a contact's cells usually scatter", "chemical_potentials_against_the_elements_eV": {"C": 0.0, "Pd": -0.2, "Cu": -0.07}, "cells": [{"contact_face": "(100)", "contact_strains_percent": [2.8, -3.1], "area_angstrom2": 53.8, "formula": "C180Cu44O24Pd12", "electron_barrier_eV": 3.18, "hole_barrier_eV": 2.12, "interface_energy_J_per_m2": 2.02, "k_mesh": [4, 4, 1], "largest_force_eV_per_angstrom": 0.2, "relaxation_settled": true, "thickest_mixed_layer_angstrom": 0.0, "contact_atoms": 56, "contact_atoms_over_3.6_angstrom_from_the_semiconductors": 40, "structure_from_the_learned_potential": {"lattice_angstrom": [[0.0, 7.121, 0.0], [-7.553, 0.0, 0.0], [1.688, 3.565, 34.653]], "species": ["Pd", "Pd", "Pd", "Pd", "Cu", "Cu", "Cu", "Cu", "Cu", "Cu", "Cu", "Cu", "Cu", "Cu", "Cu", "Cu", "O", "O", "O", "O", "O", "O", "O", "O", "O", "O", "O", "O", "C", "C", "C", "C", "C", "C", "C", "C", "C", "C", "C", "C", "C", "C", "C", "C", "C", "C", "C", "C", "C", "C", "C", "C", "C", "C", "C", "C", "C", "C", "C", "C", "C", "C", "C", "C", "C", "C", "C", "C", "C", "C", "C", "C", "C", "C", "C", "C", "C", "C", "C", "C", "C", "C", "C", "C", "C", "C", "C", "C", "C", "C", "C", "C", "C", "C", "C", "C", "C", "C", "C", "C", "C", "C", "C", "C", "C", "C", "C", "C", "C", "C", "C", "C", "C", "C", "C", "C", "C", "C", "C", "C", "C", "C", "C", "C", "C", "C", "C", "C", "C", "C", "C", "C", "C", "C", "C", "C", "C", "C", "C", "C", "C", "C", "C", "C", "C", "C", "C", "C", "C", "C", "C", "C", "C", "C", "C", "C", "C", "C", "C", "C", "C", "C", "C", "C", "C", "C", "C", "C", "C", "C", "C", "C", "C", "C", "C", "C", "C", "C", "C", "C", "C", "C", "C", "C", "C", "C", "C", "C", "C", "C", "C", "C", "C", "C", "C", "C", "C", "C", "C", "C", "C", "C", "C", "C", "C", "C", "C", "C", "O", "O", "O", "O", "O", "O", "O", "O", "O", "O", "O", "O", "Cu", "Cu", "Cu", "Cu", "Cu", "Cu", "Cu", "Cu", "Cu", "Cu", "Cu", "Cu", "Pd", "Pd", "Pd", "Pd", "Cu", "Cu", "Cu", "Cu", "Cu", "Cu", "Cu", "Cu", "Pd", "Cu", "Pd", "Cu", "Pd", "Cu", "Pd", "Cu", "Cu", "Cu", "Cu", "Cu", "Cu", "Cu", "Cu", "Cu"], "cartesian_positions_angstrom": [[-7.154, 4.006, -13.024], [-7.153, 0.446, -13.023], [-3.377, 3.996, -13.022], [-3.377, 0.435, -13.022], [-1.501, 2.223, -12.999], [-5.277, 5.78, -12.999], [-1.501, 5.784, -12.999], [-5.278, 2.22, -12.998], [-7.209, 2.196, -11.195], [-7.21, 5.756, -11.195], [-3.434, 5.806, -11.194], [-3.435, 2.246, -11.194], [-1.507, 4.002, -11.17], [-1.506, 0.442, -11.17], [-5.283, 4.002, -11.168], [-5.283, 0.439, -11.168], [-3.775, 4.498, -9.703], [-7.554, 3.513, -9.707], [-7.554, 7.069, -9.706], [-3.776, 0.936, -9.704], [-2.375, 6.314, -9.281], [-2.378, 2.752, -9.278], [-6.15, 5.262, -9.278], [-6.148, 1.7, -9.276], [-5.141, 2.747, -9.271], [-5.142, 6.31, -9.268], [-1.373, 5.264, -9.266], [-1.37, 1.706, -9.271], [-3.782, 4.302, -8.322], [-7.555, 3.711, -8.328], [-3.778, 0.742, -8.322], [-7.561, 0.15, -8.327], [-1.302, 4.481, -8.095], [-6.257, 0.919, -8.097], [-2.474, 7.093, -8.1], [-6.254, 4.481, -8.098], [-2.48, 3.532, -8.099], [-5.078, 7.093, -8.097], [-1.303, 0.929, -8.095], [-5.081, 3.526, -8.097], [-3.774, 5.338, -6.979], [-7.556, 2.685, -6.973], [-3.778, 1.774, -6.978], [-7.555, 6.243, -6.971], [-6.299, 1.8, -6.896], [-6.297, 5.361, -6.895], [-1.259, 5.36, -6.892], [-2.518, 6.22, -6.894], [-1.258, 1.8, -6.889], [-2.521, 2.656, -6.893], [-5.036, 2.653, -6.891], [-5.035, 6.217, -6.894], [-7.552, 0.009, -5.683], [-3.777, 4.448, -5.69], [-3.778, 0.89, -5.685], [-7.553, 3.574, -5.684], [-5.028, 3.557, -5.652], [-2.526, 0.003, -5.653], [-6.296, 4.454, -5.655], [-1.254, 0.894, -5.651], [-2.522, 3.563, -5.652], [-1.254, 4.458, -5.649], [-6.296, 0.893, -5.654], [-5.028, 7.119, -5.654], [-7.55, 6.23, -4.412], [0.003, 2.671, -4.416], [-3.777, 5.342, -4.414], [-3.774, 1.786, -4.411], [-2.516, 2.674, -4.402], [-2.523, 6.235, -4.404], [-5.034, 2.67, -4.401], [-1.255, 1.782, -4.399], [-6.292, 5.342, -4.403], [-5.032, 6.234, -4.403], [-1.258, 5.347, -4.398], [-6.296, 1.779, -4.401], [0.0, 0.0, -3.147], [-1.259, 4.451, -3.147], [0.0, 3.561, -3.147], [-1.259, 0.89, -3.147], [-5.036, 0.0, -3.147], [-6.294, 4.451, -3.147], [-5.036, 3.561, -3.147], [-6.294, 0.89, -3.147], [-2.518, 0.0, -3.147], [-3.777, 4.451, -3.147], [-2.518, 3.561, -3.147], [-3.777, 0.89, -3.147], [-6.294, 1.78, -1.888], [0.0, 6.231, -1.888], [-6.294, 5.341, -1.888], [0.0, 2.67, -1.888], [-3.777, 1.78, -1.888], [-5.036, 6.231, -1.888], [-3.777, 5.341, -1.888], [-5.036, 2.67, -1.888], [-1.259, 1.78, -1.888], [-2.518, 6.231, -1.888], [-1.259, 5.341, -1.888], [-2.518, 2.67, -1.888], [-5.036, 3.561, -0.629], [-6.294, 0.89, -0.629], [-5.036, 0.0, -0.629], [-6.294, 4.451, -0.629], [-2.518, 3.561, -0.629], [-3.777, 0.89, -0.629], [-2.518, 0.0, -0.629], [-3.777, 4.451, -0.629], [0.0, 3.561, -0.629], [-1.259, 0.89, -0.629], [0.0, 0.0, -0.629], [-1.259, 4.451, -0.629], [-3.777, 5.341, 0.629], [-5.036, 2.67, 0.629], [-3.777, 1.78, 0.629], [-5.036, 6.231, 0.629], [-1.259, 5.341, 0.629], [-2.518, 2.67, 0.629], [-1.259, 1.78, 0.629], [-2.518, 6.231, 0.629], [-6.294, 5.341, 0.629], [-7.553, 2.67, 0.629], [-6.294, 1.78, 0.629], [-7.553, 6.231, 0.629], [-2.518, 0.0, 1.888], [-3.777, 4.451, 1.888], [-2.518, 3.561, 1.888], [-3.777, 0.89, 1.888], [0.0, 0.0, 1.888], [-1.259, 4.451, 1.888], [0.0, 3.561, 1.888], [-1.259, 0.89, 1.888], [-5.036, 0.0, 1.888], [-6.294, 4.451, 1.888], [-5.036, 3.561, 1.888], [-6.294, 0.89, 1.888], [-1.259, 1.78, 3.147], [-2.518, 6.231, 3.147], [-1.259, 5.341, 3.147], [-2.518, 2.67, 3.147], [-6.294, 1.78, 3.147], [-7.553, 6.231, 3.147], [-6.294, 5.341, 3.147], [-7.553, 2.67, 3.147], [-3.777, 1.78, 3.147], [-5.036, 6.231, 3.147], [-3.777, 5.341, 3.147], [-5.036, 2.67, 3.147], [-2.519, 0.001, 4.401], [-2.523, 3.562, 4.401], [-0.002, 3.563, 4.402], [-6.293, 4.451, 4.402], [-0.004, 0.002, 4.401], [-3.781, 4.455, 4.405], [-6.295, 0.89, 4.402], [-5.035, 3.562, 4.407], [-3.78, 0.891, 4.404], [-5.037, 0.002, 4.408], [-1.262, 0.89, 4.407], [-1.263, 4.447, 4.406], [-2.518, 6.232, 5.656], [-2.516, 2.673, 5.656], [-0.0, 2.669, 5.654], [-6.299, 5.337, 5.66], [-6.291, 1.778, 5.659], [-0.004, 6.234, 5.656], [-3.777, 1.78, 5.659], [-3.782, 5.343, 5.66], [-5.034, 2.669, 5.671], [-1.26, 1.782, 5.671], [-5.042, 6.228, 5.671], [-1.26, 5.341, 5.669], [-6.288, 4.454, 6.914], [-2.517, 3.56, 6.909], [-6.294, 0.891, 6.909], [-3.783, 0.894, 6.909], [-0.003, 3.559, 6.902], [-2.518, 7.117, 6.91], [-0.009, -0.004, 6.909], [-3.785, 4.455, 6.91], [-5.037, 3.565, 6.945], [-1.263, 0.881, 6.94], [-1.26, 4.441, 6.94], [-5.038, 0.009, 6.94], [-0.0, 2.658, 8.146], [-3.778, 5.36, 8.15], [-7.556, 6.216, 8.151], [-6.293, 5.363, 8.152], [-3.778, 1.799, 8.15], [-6.296, 1.795, 8.151], [-2.514, 2.652, 8.15], [-2.515, 6.213, 8.152], [-5.038, 2.676, 8.238], [-1.255, 1.773, 8.228], [-1.258, 5.331, 8.23], [-5.034, 6.242, 8.23], [-7.512, 3.532, 9.352], [-3.733, 4.484, 9.354], [-7.511, 7.096, 9.352], [-6.336, 4.48, 9.351], [-6.334, 0.922, 9.358], [-3.735, 0.923, 9.354], [-2.561, 3.532, 9.353], [-2.559, 7.094, 9.355], [-1.258, 0.743, 9.581], [-1.26, 4.3, 9.583], [-5.034, 3.716, 9.584], [-5.034, 0.151, 9.583], [-7.444, 6.305, 10.516], [-3.679, 5.27, 10.52], [-7.451, 2.744, 10.519], [-3.674, 1.712, 10.517], [-6.435, 1.706, 10.531], [-2.657, 2.751, 10.531], [-2.66, 6.308, 10.528], [-6.431, 5.262, 10.526], [-1.262, 4.494, 10.967], [-1.261, 0.934, 10.966], [-5.037, 7.077, 10.965], [-5.036, 3.517, 10.966], [-3.572, 4.01, 12.432], [-7.35, 0.439, 12.43], [-7.351, 4.0, 12.43], [-3.572, 0.449, 12.431], [-5.426, 2.205, 12.455], [-1.65, 5.808, 12.455], [-1.649, 2.247, 12.455], [-5.426, 5.766, 12.455], [-7.356, 2.224, 14.262], [-7.356, 5.785, 14.262], [-3.579, 2.227, 14.263], [-3.579, 5.788, 14.262], [-5.481, 4.012, 14.285], [-5.481, 0.451, 14.285], [-1.704, 4.0, 14.286], [-1.704, 0.439, 14.286], [-3.587, 0.447, 16.113], [-1.696, 2.226, 16.113], [-7.363, 0.444, 16.112], [-5.473, 2.225, 16.113], [-3.587, 4.007, 16.113], [-1.696, 5.787, 16.113], [-7.363, 4.005, 16.113], [-5.473, 5.786, 16.113], [-1.695, 0.447, 17.957], [-3.584, 2.226, 17.957], [-5.471, 0.443, 17.957], [-7.36, 2.226, 17.957], [-1.695, 4.008, 17.957], [-3.584, 5.786, 17.957], [-5.471, 4.004, 17.957], [-7.36, 5.786, 17.957], [-3.582, 0.444, 19.802], [-1.698, 2.227, 19.802], [-7.359, 0.447, 19.802], [-5.474, 2.225, 19.801], [-3.582, 4.005, 19.802], [-1.698, 5.787, 19.802], [-7.358, 4.008, 19.802], [-5.474, 5.785, 19.801]]}, "structure_relaxed_in_r2scan": {"lattice_angstrom": [[0.0, 7.121, 0.0], [-7.553, 0.0, 0.0], [1.616, 3.563, 34.79]], "species": ["Pd", "Pd", "Pd", "Pd", "Cu", "Cu", "Cu", "Cu", "Cu", "Cu", "Cu", "Cu", "Cu", "Cu", "Cu", "Cu", "O", "O", "O", "O", "O", "O", "O", "O", "O", "O", "O", "O", "C", "C", "C", "C", "C", "C", "C", "C", "C", "C", "C", "C", "C", "C", "C", "C", "C", "C", "C", "C", "C", "C", "C", "C", "C", "C", "C", "C", "C", "C", "C", "C", "C", "C", "C", "C", "C", "C", "C", "C", "C", "C", "C", "C", "C", "C", "C", "C", "C", "C", "C", "C", "C", "C", "C", "C", "C", "C", "C", "C", "C", "C", "C", "C", "C", "C", "C", "C", "C", "C", "C", "C", "C", "C", "C", "C", "C", "C", "C", "C", "C", "C", "C", "C", "C", "C", "C", "C", "C", "C", "C", "C", "C", "C", "C", "C", "C", "C", "C", "C", "C", "C", "C", "C", "C", "C", "C", "C", "C", "C", "C", "C", "C", "C", "C", "C", "C", "C", "C", "C", "C", "C", "C", "C", "C", "C", "C", "C", "C", "C", "C", "C", "C", "C", "C", "C", "C", "C", "C", "C", "C", "C", "C", "C", "C", "C", "C", "C", "C", "C", "C", "C", "C", "C", "C", "C", "C", "C", "C", "C", "C", "C", "C", "C", "C", "C", "C", "C", "C", "C", "C", "C", "C", "C", "C", "C", "C", "C", "C", "C", "O", "O", "O", "O", "O", "O", "O", "O", "O", "O", "O", "O", "Cu", "Cu", "Cu", "Cu", "Cu", "Cu", "Cu", "Cu", "Cu", "Cu", "Cu", "Cu", "Pd", "Pd", "Pd", "Pd", "Cu", "Cu", "Cu", "Cu", "Cu", "Cu", "Cu", "Cu", "Pd", "Cu", "Pd", "Cu", "Pd", "Cu", "Pd", "Cu", "Cu", "Cu", "Cu", "Cu", "Cu", "Cu", "Cu", "Cu"], "cartesian_positions_angstrom": [[-7.094, 4.013, -13.069], [-7.094, 0.453, -13.069], [-3.318, 3.993, -13.069], [-3.318, 0.433, -13.069], [-1.44, 2.223, -13.05], [-5.216, 5.783, -13.05], [-1.44, 5.784, -13.05], [-5.217, 2.223, -13.05], [-7.135, 2.225, -11.226], [-7.135, 5.786, -11.226], [-3.357, 5.782, -11.227], [-3.358, 2.221, -11.227], [-1.44, 4.006, -11.231], [-1.44, 0.445, -11.231], [-5.216, 4.002, -11.231], [-5.216, 0.44, -11.231], [-3.775, 4.492, -9.717], [-7.551, 3.521, -9.717], [-7.552, 7.081, -9.718], [-3.774, 0.929, -9.718], [-2.392, 6.297, -9.27], [-2.39, 2.736, -9.269], [-6.168, 5.275, -9.27], [-6.168, 1.714, -9.269], [-5.14, 2.73, -9.26], [-5.139, 6.289, -9.262], [-1.362, 5.284, -9.261], [-1.361, 1.722, -9.262], [-3.778, 4.29, -8.347], [-7.555, 3.721, -8.347], [-3.776, 0.73, -8.348], [-7.556, 0.162, -8.348], [-1.302, 4.49, -8.106], [-6.25, 0.92, -8.108], [-2.473, 7.089, -8.107], [-6.25, 4.482, -8.108], [-2.473, 3.53, -8.108], [-5.077, 7.084, -8.106], [-1.303, 0.93, -8.105], [-5.078, 3.524, -8.105], [-3.777, 5.334, -6.973], [-7.551, 2.678, -6.974], [-3.777, 1.771, -6.973], [-7.55, 6.24, -6.974], [-6.295, 1.794, -6.896], [-6.296, 5.354, -6.894], [-1.254, 5.36, -6.894], [-2.52, 6.216, -6.894], [-1.256, 1.799, -6.892], [-2.522, 2.655, -6.897], [-5.032, 2.655, -6.892], [-5.033, 6.215, -6.893], [-7.555, 0.007, -5.686], [-3.775, 4.442, -5.688], [-3.777, 0.881, -5.685], [-7.558, 3.566, -5.686], [-5.032, 3.559, -5.655], [-2.521, -0.001, -5.655], [-6.301, 4.448, -5.656], [-1.256, 0.894, -5.655], [-2.519, 3.558, -5.657], [-1.256, 4.456, -5.656], [-6.298, 0.889, -5.658], [-5.032, 7.117, -5.654], [-7.552, 6.23, -4.414], [0.002, 2.668, -4.413], [-3.776, 5.34, -4.415], [-3.778, 1.781, -4.414], [-2.52, 2.671, -4.402], [-2.52, 6.231, -4.402], [-5.036, 2.67, -4.402], [-1.258, 1.781, -4.401], [-6.296, 5.338, -4.404], [-5.034, 6.23, -4.401], [-1.257, 5.342, -4.401], [-6.295, 1.777, -4.404], [0.0, 0.0, -3.147], [-1.259, 4.451, -3.147], [0.0, 3.561, -3.147], [-1.259, 0.89, -3.147], [-5.036, 0.0, -3.147], [-6.294, 4.451, -3.147], [-5.036, 3.561, -3.147], [-6.294, 0.89, -3.147], [-2.518, 0.0, -3.147], [-3.777, 4.451, -3.147], [-2.518, 3.561, -3.147], [-3.777, 0.89, -3.147], [-6.294, 1.78, -1.888], [0.0, 6.231, -1.888], [-6.294, 5.341, -1.888], [0.0, 2.67, -1.888], [-3.777, 1.78, -1.888], [-5.036, 6.231, -1.888], [-3.777, 5.341, -1.888], [-5.036, 2.67, -1.888], [-1.259, 1.78, -1.888], [-2.518, 6.231, -1.888], [-1.259, 5.341, -1.888], [-2.518, 2.67, -1.888], [-5.036, 3.561, -0.629], [-6.294, 0.89, -0.629], [-5.036, 0.0, -0.629], [-6.294, 4.451, -0.629], [-2.518, 3.561, -0.629], [-3.777, 0.89, -0.629], [-2.518, 0.0, -0.629], [-3.777, 4.451, -0.629], [0.0, 3.561, -0.629], [-1.259, 0.89, -0.629], [0.0, 0.0, -0.629], [-1.259, 4.451, -0.629], [-3.777, 5.341, 0.629], [-5.036, 2.67, 0.629], [-3.777, 1.78, 0.629], [-5.036, 6.231, 0.629], [-1.259, 5.341, 0.629], [-2.518, 2.67, 0.629], [-1.259, 1.78, 0.629], [-2.518, 6.231, 0.629], [-6.294, 5.341, 0.629], [-7.553, 2.67, 0.629], [-6.294, 1.78, 0.629], [-7.553, 6.231, 0.629], [-2.518, 0.0, 1.888], [-3.777, 4.451, 1.888], [-2.518, 3.561, 1.888], [-3.777, 0.89, 1.888], [0.0, 0.0, 1.888], [-1.259, 4.451, 1.888], [0.0, 3.561, 1.888], [-1.259, 0.89, 1.888], [-5.036, 0.0, 1.888], [-6.294, 4.451, 1.888], [-5.036, 3.561, 1.888], [-6.294, 0.89, 1.888], [-1.259, 1.78, 3.147], [-2.518, 6.231, 3.147], [-1.259, 5.341, 3.147], [-2.518, 2.67, 3.147], [-6.294, 1.78, 3.147], [-7.553, 6.231, 3.147], [-6.294, 5.341, 3.147], [-7.553, 2.67, 3.147], [-3.777, 1.78, 3.147], [-5.036, 6.231, 3.147], [-3.777, 5.341, 3.147], [-5.036, 2.67, 3.147], [-2.516, 0.0, 4.404], [-2.516, 3.563, 4.402], [0.002, 3.562, 4.403], [-6.293, 4.456, 4.408], [-0.0, 0.001, 4.403], [-3.778, 4.451, 4.404], [-6.293, 0.892, 4.406], [-5.037, 3.562, 4.409], [-3.776, 0.891, 4.405], [-5.035, 0.001, 4.41], [-1.258, 0.891, 4.411], [-1.256, 4.451, 4.411], [-2.518, 6.235, 5.662], [-2.517, 2.673, 5.658], [-0.003, 2.673, 5.659], [-6.293, 5.345, 5.664], [-6.295, 1.783, 5.661], [-0.002, 6.234, 5.66], [-3.777, 1.78, 5.66], [-3.775, 5.339, 5.661], [-5.035, 2.67, 5.673], [-1.26, 1.782, 5.676], [-5.032, 6.23, 5.674], [-1.26, 5.344, 5.674], [-6.289, 4.452, 6.915], [-2.514, 3.559, 6.913], [-6.291, 0.893, 6.914], [-3.78, 0.89, 6.912], [-0.001, 3.558, 6.914], [-2.512, 7.12, 6.918], [-0.002, -0.003, 6.915], [-3.782, 4.45, 6.914], [-5.036, 3.564, 6.948], [-1.256, 0.883, 6.947], [-1.257, 4.442, 6.944], [-5.036, 0.007, 6.946], [-0.002, 2.653, 8.151], [-3.778, 5.356, 8.15], [-7.557, 6.214, 8.153], [-6.292, 5.357, 8.153], [-3.778, 1.794, 8.15], [-6.291, 1.795, 8.154], [-2.517, 2.656, 8.153], [-2.514, 6.214, 8.156], [-5.033, 2.676, 8.236], [-1.26, 1.773, 8.233], [-1.258, 5.33, 8.232], [-5.034, 6.237, 8.232], [-7.511, 3.522, 9.364], [-3.733, 4.487, 9.363], [-7.509, 7.086, 9.363], [-6.34, 4.483, 9.366], [-6.337, 0.923, 9.367], [-3.734, 0.926, 9.364], [-2.562, 3.528, 9.366], [-2.561, 7.09, 9.367], [-1.257, 0.731, 9.606], [-1.258, 4.29, 9.607], [-5.036, 3.723, 9.607], [-5.035, 0.159, 9.606], [-7.449, 6.291, 10.518], [-3.675, 5.279, 10.519], [-7.454, 2.73, 10.521], [-3.672, 1.722, 10.519], [-6.423, 1.718, 10.528], [-2.643, 2.735, 10.529], [-2.647, 6.294, 10.526], [-6.421, 5.276, 10.528], [-1.263, 4.49, 10.977], [-1.261, 0.932, 10.976], [-5.038, 7.08, 10.976], [-5.039, 3.521, 10.977], [-3.612, 4.008, 12.491], [-7.389, 0.443, 12.491], [-7.389, 4.003, 12.491], [-3.612, 0.447, 12.49], [-5.47, 2.228, 12.486], [-1.693, 5.784, 12.485], [-1.694, 2.224, 12.486], [-5.47, 5.788, 12.486], [-7.39, 2.225, 14.309], [-7.39, 5.786, 14.309], [-3.613, 2.226, 14.309], [-3.613, 5.787, 14.309], [-5.512, 4.016, 14.327], [-5.512, 0.455, 14.327], [-1.735, 3.996, 14.327], [-1.735, 0.435, 14.327], [-3.613, 0.446, 16.17], [-1.721, 2.223, 16.17], [-7.389, 0.445, 16.17], [-5.498, 2.228, 16.17], [-3.613, 4.006, 16.17], [-1.721, 5.784, 16.17], [-7.389, 4.006, 16.17], [-5.498, 5.789, 16.17], [-1.717, 0.446, 18.023], [-3.606, 2.226, 18.022], [-5.494, 0.445, 18.023], [-7.382, 2.226, 18.022], [-1.717, 4.006, 18.023], [-3.606, 5.786, 18.022], [-5.494, 4.006, 18.023], [-7.382, 5.786, 18.022], [-3.599, 0.445, 19.876], [-1.714, 2.223, 19.876], [-7.376, 0.446, 19.876], [-5.491, 2.228, 19.876], [-3.599, 4.006, 19.876], [-1.714, 5.784, 19.876], [-7.376, 4.006, 19.876], [-5.491, 5.789, 19.876]]}}], "notes_on_the_results": {"notes": ["the search could add or remove atoms at the chemical potentials given, as if from a reservoir, and the interface energy includes what that gained; had the two crystals been their only source, with pure elements left over, the same cells would give 2.10 J/m², or less if those elements reacted in turn"]}, "run_times": ["structure search with the learned potential PET-MAD, 4 runs (180 to 270 atoms): 1,055 to 2,582 s each on 16 vCPUs (AMD EPYC).", "r²SCAN relaxation in our DFT code (260 atoms): 745 s on 16 vCPUs (AMD EPYC).", "r²SCAN single point in our DFT code (260 atoms): 1,842 s on 16 vCPUs (AMD EPYC)."]}